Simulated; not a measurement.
{"formula": "MnN2F4", "space_group": "C2/m", "property": "band gap", "method": {"name": "HSE06, without phonons or spin–orbit coupling", "program": "dft", "known_error": "In our tests on 44 magnetic insulators of 3d metals, HSE06 missed the measured gap, mostly an edge of absorption, by 0.7 eV on average, and was usually too wide."}, "notes": ["The least direct gap is taken within one spin.", "HSE06's band edges were sought on its k-mesh, at points where the ground state's bands lie at or near their edges, and where its own levels pointed to a narrower gap. So a place that symmetry doesn't fix is usually taken from those bands, and is only rough.", "Excitations within a partly filled d shell can absorb light far below this gap.", "Coordinates of k are in the reciprocal axes of the conventional cell.", "The remaining notes are on the crystal's structure and ground state.", "r²SCAN+U+rVV10 can choose the wrong magnetic order, or give one to a crystal that really has none."], "caution": "The crystal's structure or ground state is in some doubt; see the notes after the results.", "values": {"band_gap_eV": 3.12, "gap_type": "indirect", "valence_top_at": "zone-boundary point k = (1, 0, −0.5)", "conduction_bottom_at": "zone-boundary point k = (0.5, 0.5, −0.5)", "least_direct_gap_eV": 3.4, "least_direct_gap_at": "near k = (0.82, 0.43, 0.1)", "sizes_of_the_largest_moments_within_atomic_spheres_μB": {"Mn": 2.41}}, "structure": {"cell": {"a": 9.751, "b": 2.924, "c": 8.323, "beta": 124.22}, "sites": [["Mn", "2a", 0, 0, 0], ["N", "4i", 0.4348, 0, 0.4749], ["F", "4i", 0.0894, 0, 0.8691], ["F", "4i", 0.3666, 0, 0.8513]], "relaxed_in": "r²SCAN+U+rVV10 (U = 1.7 eV on Mn)", "starting_structure": "a calculated one from the Alexandria database"}, "ground_state": {"method": "r²SCAN+U+rVV10", "program": "dft", "energy_above_hull_meV_per_atom": 75, "band_gap_eV": 1.52, "magnetic_order": "ferromagnetic", "kind_of_order_is_decided_in_this_method": false}, "notes_on_the_results": {"notes": ["Both edges belong to the majority spin.", "The remaining notes are on the crystal's structure and ground state.", "The crystal's relaxation began in space group P-1 with 7 atoms in the primitive cell, and ended within 0.03 Å of the higher symmetry of space group C2/m.", "The magnetic order is undecided, since the lowest states are too close to rank with confidence."]}, "run_times": {"this_property": ["HSE06 single point with band energies (7 atoms, 80 k-points, bands at 6 k-points, spin-polarised): 24 s on 16 vCPUs (AMD EPYC)."]}}